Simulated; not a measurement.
{"material": "amorphous Hf₅₁La₄₉ oxide", "family": "amorphous high-κ oxides", "design": {"base": "La", "second": "Hf", "second_percent": 51, "third": null, "third_percent": 0, "fourth": null, "fourth_percent": 0, "nitrogen": 0}, "nominal_atomic_percent": {"Hf": 18.51, "La": 17.79, "O": 63.7}, "method": "One cell of this glass, which learned potentials quenched from the melt and DFT then relaxed. One cell's values scatter about the glass's. Springs kept the hot anions from pairing. So fast a quench leaves more disorder than a real glass has, and the composition may really crystallise or unmix. VASP then calculated the cells in r²SCAN+rVV10 at one k-point, without spin. A cell counts as relaxed if no force is over 0.15 eV/Å. A learned potential proposes how the ions follow a strain or a field, and directions in which it slides are pinned. That can leave one cell's modulus a fifth too high. The moduli are Voigt's averages, an upper bound. Neighbours are counted within 1.32 times the cation's usual distance to its three nearest anions, and their means are over the cations. The mean bond length averages each kind of bond's median. The formation energy is from the elements' crystals and molecules, whose runs had their own cutoff and k-meshes, with no correction. The electrons' responses are plain r²SCAN's. The spectrum is of independent electrons on a finer mesh, with the empty bands raised by HSE06's shift. Tauc's line is fitted where α is 30,000 to 200,000 per cm, and no gap is given where it ends well below the cells' lowest transitions. The index is at 633 nm, from ε∞ in a finite field, with that spectrum's dispersion.", "check_against_measurements": {"summary": "Against measurements on dense films and bulk glasses of oxides and oxynitrides, this method's mean error, and its root-mean-square error in a change, were: density 1% low and 5% (45 cases); Young's modulus 18% low and 21% (29 cases); index 1% high and 3% (34 cases); dielectric constant κ 3% low and 37% (76 cases); Tauc gap 13% low and 23% (31 cases, and 1 with no value). Over amorphous materials of all sorts, they were 1% high and 2% for 50 bond lengths, and 1% high and 13% for 53 coordination numbers. No formation energy or thermal conductivity was compared.", "properties": {"density": {"bar": "met", "least_change_taken_as_resolved": "12%"}, "Young's modulus": {"bar": "missed, with an error in a change of 21% (23% among films), against a bar of 11% and 64% for predicting no change", "least_change_taken_as_resolved": "26%"}, "refractive index": {"bar": "missed, with an error in a change of 4.1% among films, against a bar of 3.5% and 19% for predicting no change", "least_change_taken_as_resolved": "7%"}, "dielectric constant κ": {"bar": "missed, with an error in a change of 37% (45% among films), against a bar of 15% and 90% for predicting no change", "least_change_taken_as_resolved": "57%"}, "Tauc gap": {"bar": "missed, with an error in a change of 23%, against a bar of 9% and 39% for predicting no change", "least_change_taken_as_resolved": "26%"}, "mean bond length": {"bar": "missed, with an error in a change of 2.7% among films, against a bar of 2% and 22% for predicting no change", "least_change_taken_as_resolved": "4%"}, "mean coordination number": {"bar": "missed, with an error in a change of 13% (15% among films), against a bar of 10% and 69% for predicting no change", "least_change_taken_as_resolved": "17%"}}}, "known_limit": "In the comparison with measurements, five of nine films with much La or Zr had a calculated κ of 1.6 to 1.8 times the measured one, though two of LaLuO₃ had a third too little. So a rise in κ that comes from adding either may not be real.", "atoms_in_the_cell": {"Hf": 18, "La": 18, "O": 63}, "density_g_per_cm3": 7.868, "youngs_modulus_gpa": 121.972, "mean_coordination": 6.639, "mean_bond_length_angstrom": 2.304, "formation_energy_ev_per_atom": -3.786, "static_dielectric_constant": 21.979, "refractive_index": 2.081, "tauc_gap_ev": 5.484, "bulk_modulus_gpa": 109.91, "shear_modulus_gpa": 46.376, "electronic_dielectric_constant": 4.204, "hse06_gap_between_levels_at_gamma_ev": 5.213, "failures": [], "structure_from_the_learned_potential": {"cubic_cell_side_angstrom": 11.265, "positions_angstrom": {"Hf": [[0.344, 8.71, 2.015], [0.168, 2.492, 10.726], [7.812, 2.759, 10.607], [6.477, 5.441, 10.52], [0.945, 0.587, 1.909], [7.703, 9.754, 4.752], [3.119, 5.701, 5.805], [3.062, 2.196, 4.256], [9.216, 4.394, 7.885], [2.985, 9.36, 7.568], [3.779, 6.778, 9.046], [0.17, 3.073, 5.185], [3.835, 6.704, 0.981], [0.355, 10.052, 9.49], [8.015, 1.801, 5.178], [5.133, 0.395, 5.751], [1.274, 4.898, 8.298], [8.346, 8.867, 9.774]], "La": [[10.19, 6.183, 11.027], [11.187, 10.671, 5.215], [5.464, 3.576, 7.535], [9.257, 3.511, 2.323], [9.087, 10.884, 1.046], [3.19, 9.967, 0.311], [3.653, 3.142, 11.187], [5.825, 4.841, 3.378], [6.232, 7.6, 6.882], [5.882, 1.105, 2.261], [2.299, 1.491, 7.996], [7.153, 7.954, 1.746], [5.503, 11.221, 9.349], [3.557, 8.957, 4.015], [9.303, 0.75, 8.144], [9.334, 6.597, 4.456], [1.349, 5.447, 2.811], [10.82, 7.704, 7.299]], "O": [[4.602, 8.425, 1.961], [9.828, 8.183, 1.218], [8.064, 5.575, 2.885], [9.536, 10.546, 10.004], [3.184, 4.896, 1.587], [10.273, 8.177, 9.522], [9.515, 8.831, 5.291], [7.217, 9.681, 11.221], [5.833, 6.097, 1.216], [4.412, 2.83, 2.922], [1.919, 6.166, 9.595], [7.407, 1.164, 9.462], [7.888, 1.727, 1.096], [2.437, 10.64, 9.27], [6.708, 0.414, 4.346], [9.69, 2.858, 9.627], [0.178, 7.493, 3.566], [1.821, 7.43, 1.376], [1.19, 6.074, 6.583], [0.668, 10.076, 0.284], [11.164, 3.601, 7.097], [4.734, 0.453, 0.298], [2.063, 9.572, 5.758], [10.619, 5.53, 8.836], [1.282, 1.996, 3.242], [5.683, 9.647, 5.578], [2.11, 4.028, 4.816], [5.986, 3.469, 11.093], [10.801, 10.529, 2.782], [7.77, 9.974, 2.795], [8.826, 0.02, 5.796], [3.655, 7.386, 6.833], [1.283, 1.45, 5.778], [5.728, 6.109, 8.627], [4.036, 2.226, 5.998], [7.166, 7.775, 4.417], [10.7, 4.568, 3.97], [1.876, 1.518, 0.398], [10.582, 1.482, 1.057], [4.692, 8.779, 8.53], [2.083, 10.144, 2.481], [10.891, 10.241, 7.532], [1.637, 3.294, 9.558], [3.756, 7.944, 10.684], [1.436, 8.518, 8.484], [8.813, 6.013, 6.784], [3.977, 0.35, 4.038], [7.246, 2.964, 3.675], [5.139, 5.155, 5.636], [6.507, 1.478, 6.714], [3.275, 4.74, 7.697], [0.249, 0.906, 9.327], [4.328, 2.122, 9.038], [7.584, 9.215, 8.034], [8.366, 4.569, 0.235], [7.82, 7.028, 10.563], [9.918, 1.998, 4.359], [8.63, 2.931, 6.699], [4.03, 11.126, 7.331], [4.351, 5.459, 10.545], [11.223, 4.202, 0.716], [7.478, 4.229, 8.992], [3.236, 6.58, 3.982]]}}, "structure_relaxed_by_dft": {"cubic_cell_side_angstrom": 11.236, "positions_angstrom": {"Hf": [[0.336, 8.686, 2.026], [0.177, 2.489, 10.707], [7.788, 2.743, 10.583], [6.463, 5.43, 10.498], [0.917, 0.59, 1.907], [7.677, 9.73, 4.743], [3.123, 5.681, 5.775], [3.047, 2.175, 4.24], [9.199, 4.384, 7.878], [2.978, 9.331, 7.53], [3.758, 6.766, 9.013], [0.181, 3.068, 5.172], [3.798, 6.693, 0.967], [0.359, 10.023, 9.477], [8.004, 1.8, 5.167], [5.122, 0.411, 5.734], [1.277, 4.884, 8.274], [8.323, 8.832, 9.739]], "La": [[10.188, 6.174, 11.005], [11.153, 10.668, 5.184], [5.463, 3.564, 7.525], [9.231, 3.513, 2.307], [9.058, 10.846, 1.031], [3.169, 9.947, 0.329], [3.65, 3.126, 11.183], [5.791, 4.835, 3.364], [6.224, 7.551, 6.843], [5.871, 1.107, 2.251], [2.287, 1.488, 7.986], [7.142, 7.918, 1.741], [5.488, 11.166, 9.319], [3.558, 8.931, 4.009], [9.279, 0.748, 8.123], [9.307, 6.575, 4.448], [1.342, 5.41, 2.791], [10.818, 7.701, 7.259]], "O": [[4.561, 8.421, 1.94], [9.79, 8.166, 1.209], [8.052, 5.592, 2.846], [9.514, 10.511, 9.973], [3.169, 4.873, 1.566], [10.264, 8.169, 9.486], [9.484, 8.807, 5.279], [7.183, 9.655, 11.167], [5.804, 6.087, 1.211], [4.393, 2.819, 2.893], [1.907, 6.145, 9.59], [7.386, 1.148, 9.446], [7.872, 1.727, 1.107], [2.44, 10.608, 9.25], [6.695, 0.419, 4.342], [9.667, 2.853, 9.608], [0.172, 7.447, 3.556], [1.788, 7.404, 1.346], [1.195, 6.063, 6.556], [0.641, 10.071, 0.303], [11.159, 3.57, 7.099], [4.72, 0.455, 0.307], [2.017, 9.522, 5.735], [10.6, 5.527, 8.812], [1.258, 2.0, 3.242], [5.66, 9.627, 5.57], [2.111, 4.025, 4.794], [5.971, 3.462, 11.082], [10.745, 10.496, 2.781], [7.727, 9.96, 2.781], [8.799, 0.015, 5.793], [3.651, 7.377, 6.787], [1.321, 1.452, 5.755], [5.715, 6.082, 8.596], [4.044, 2.233, 5.97], [7.128, 7.758, 4.401], [10.664, 4.551, 3.971], [1.877, 1.506, 0.416], [10.543, 1.492, 1.058], [4.681, 8.746, 8.498], [2.046, 10.107, 2.502], [10.902, 10.242, 7.516], [1.643, 3.297, 9.557], [3.722, 7.937, 10.648], [1.451, 8.479, 8.475], [8.781, 6.003, 6.771], [3.96, 0.338, 4.017], [7.232, 2.978, 3.685], [5.151, 5.154, 5.626], [6.504, 1.471, 6.715], [3.264, 4.724, 7.663], [0.249, 0.913, 9.324], [4.327, 2.117, 9.016], [7.564, 9.19, 8.001], [8.359, 4.551, 0.226], [7.804, 7.003, 10.538], [9.911, 1.964, 4.375], [8.624, 2.923, 6.69], [4.003, 11.098, 7.297], [4.334, 5.458, 10.516], [11.199, 4.207, 0.745], [7.46, 4.213, 8.972], [3.277, 6.538, 3.943]]}}, "run_times": ["melt and quench on the learned potential PET-MAD-S 1.6 (with VASP's single points, to correct its pressure), 4 runs (102 atoms): 7,450 to 8,497 s each on 4 vCPUs (AMD EPYC).", "r²SCAN+rVV10 relaxation in VASP, 6 runs (99 to 102 atoms): 528 to 1,577 s each on 16 vCPUs (AMD EPYC, Intel Xeon).", "r²SCAN response to a field in VASP, 4 runs (99 to 102 atoms): 2,200 to 4,049 s each on 16 vCPUs (AMD EPYC, Intel Xeon).", "r²SCAN+rVV10 force constants in VASP, 4 runs (99 to 102 atoms): 1,281 to 1,768 s each on 16 vCPUs (AMD EPYC).", "r²SCAN+rVV10 elastic constants in VASP, 6 runs (99 to 102 atoms): 1,437 to 4,310 s each on 16 vCPUs (AMD EPYC).", "HSE06 levels in VASP, 4 runs (99 to 102 atoms): 475 to 805 s each on 16 vCPUs (AMD EPYC, Intel Xeon).", "r²SCAN optical spectrum in VASP, 4 runs (99 to 102 atoms): 879 to 1,718 s each on 16 vCPUs (AMD EPYC, Intel Xeon).", "melt and quench on the learned potential PET-MAD-S 1.6, 2 runs (99 atoms): 11,687 to 11,914 s each on 4 vCPUs (AMD EPYC)."]}